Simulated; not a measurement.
{"material": "amorphous Nb₆₂Ti₂₃Zr₁₅ oxide", "nominal_atomic_percent": {"Nb": 18.73, "O": 69.79, "Ti": 6.95, "Zr": 4.53}, "how_its_cells_were_made": "The learned potential PET-MAD-S 1.6 cooled 6 melts of about 100 atoms (starting temperature 3100 to 3600 K) at 68 to 80 K/ps, with its pressure corrected to DFT's, to 45% of their starting temperature, and then to 300 K in a few ps. VASP, in r²SCAN+rVV10 without spin, then relaxed each glass's atoms and volume at 0 K. Springs kept the hot anions from pairing. So fast a quench leaves more disorder than a real glass has, and the composition may really crystallise or unmix.", "cell": "Number 1 of 6. One cell's values scatter about the glass's.", "atoms_in_the_cell": {"Nb": 18, "O": 69, "Ti": 7, "Zr": 5}, "structure": {"method": "A learned potential's quench, last relaxed in r²SCAN+rVV10 by our DFT code.", "cubic_cell_side_angstrom": 11.004, "positions_angstrom": {"Nb": [[9.12, 9.34, 7.35], [7.97, 5.74, 7.18], [9.07, 2.46, 6.58], [10.11, 6.87, 2.97], [2.7, 1.57, 3.76], [1.03, 8.89, 5.67], [1.34, 4.87, 4.38], [0.74, 0.78, 0.13], [2.68, 8.06, 8.24], [4.26, 8.84, 0.41], [5.73, 10.44, 2.88], [5.33, 5.88, 4.69], [7.03, 0.17, 5.81], [3.11, 2.05, 9.14], [4.88, 5.28, 1.07], [10.62, 1.38, 3.42], [9.03, 5.6, 11.0], [4.45, 1.66, 1.1]], "O": [[5.75, 10.92, 7.28], [2.77, 9.37, 4.86], [4.51, 7.48, 4.64], [5.03, 5.46, 10.04], [6.95, 4.49, 8.06], [4.84, 1.86, 10.11], [4.46, 3.39, 8.27], [2.63, 7.97, 1.16], [1.3, 3.11, 3.76], [2.76, 5.89, 3.73], [3.64, 1.47, 5.31], [2.12, 3.58, 8.33], [1.11, 1.84, 9.51], [4.9, 10.56, 0.67], [6.65, 7.21, 8.18], [3.12, 5.45, 1.08], [10.22, 2.09, 5.21], [6.94, 6.19, 5.57], [3.87, 0.44, 2.73], [10.38, 8.85, 8.76], [8.7, 0.33, 6.88], [1.53, 7.12, 9.44], [10.07, 1.47, 11.0], [8.51, 10.45, 0.84], [6.88, 9.08, 2.31], [2.79, 1.19, 0.06], [9.98, 2.66, 8.14], [10.62, 5.63, 4.38], [2.1, 9.66, 7.23], [8.97, 8.07, 3.96], [0.84, 8.02, 3.96], [9.27, 2.24, 2.46], [0.95, 1.3, 1.97], [9.86, 4.08, 10.51], [5.35, 7.21, 0.76], [3.48, 2.76, 2.25], [1.25, 4.66, 10.6], [9.83, 8.41, 1.68], [10.52, 9.84, 6.05], [5.68, 8.71, 9.88], [4.45, 8.79, 7.42], [7.39, 9.18, 6.46], [0.64, 6.27, 1.92], [9.99, 10.7, 3.3], [4.4, 8.99, 2.5], [7.49, 2.3, 10.28], [0.32, 10.03, 10.96], [6.28, 1.13, 1.94], [4.49, 4.63, 5.77], [7.2, 5.14, 10.84], [10.5, 6.92, 10.57], [3.25, 0.78, 7.92], [1.08, 7.46, 6.9], [7.21, 2.03, 5.92], [1.3, 0.52, 4.35], [8.99, 5.77, 1.95], [8.9, 4.35, 6.29], [8.02, 9.63, 8.93], [7.53, 10.84, 3.95], [9.33, 7.39, 6.98], [5.41, 3.46, 0.79], [3.19, 9.01, 9.81], [8.0, 7.51, 10.78], [5.3, 10.49, 4.8], [3.49, 6.36, 7.81], [0.16, 5.15, 8.13], [5.57, 5.37, 2.88], [1.88, 4.66, 6.08], [8.94, 5.99, 8.9]], "Ti": [[1.47, 6.28, 0.26], [3.38, 4.64, 7.3], [10.67, 6.82, 8.5], [0.32, 3.68, 9.2], [6.4, 6.91, 10.05], [8.65, 9.45, 2.78], [6.19, 9.07, 8.09]], "Zr": [[9.44, 9.02, 10.67], [2.89, 7.91, 3.29], [3.85, 10.56, 6.36], [8.23, 1.44, 0.85], [6.07, 3.56, 9.67]]}}, "density": {"method": "The volume that VASP's r²SCAN+rVV10 gave after the learned potential's quench.", "known_error": "It was 4% from the measured density (root mean square) in 45 oxide glasses and dense films.", "g_per_cm3": 4.45}, "thermal_conductivity": {"method": "Calculated by the harmonic theory of Allen and Feldman, in r²SCAN+rVV10 without spin, by our plane-wave PAW DFT code. That relaxed the cell's atoms again at its volume, to 0.003 eV/Å, and found its force constants by perturbation theory, at 500 eV and Γ. They were interpolated to 4×4×4 wavevectors, with the long-ranged forces of the Born charges. A mode's diffusivity sums its couplings to the others by the heat flux, and we gave that sum's delta function a Gaussian's standard deviation of 1.2 meV, which is four spacings of the lower half of the modes. The modes have Bose–Einstein statistics, and the structure is frozen at every temperature. Anharmonicity, the long free paths of sound waves, any electrons' heat and a film's interfaces are left out.", "known_error": "It usually reads low, and it failed its check on films. For about 55 bulk oxide glasses at room temperature, it gave a median 0.8 of the measured value, and 0.65 to 1.1 for eight in ten. About a quarter of those were measured as diffusivities, which we multiplied by our own heat capacities. For 19 oxide and nitride films the median was 0.8 too, but that range was 0.5 to 1.6, and it predicted the changes between one laboratory's films no better than assuming none. In–Zn and In–Ga–Zn oxides read 0.45 to 0.75, and no oxide of Hf or Zr could be checked. Other temperatures are nearly unchecked, and the cold values can be much lower still, as Si₃N₄'s was at 100 K.", "cautions": ["Some of these results are doubtful; see the notes after them."], "at_300_k_w_per_m_k": 0.832, "along_x_y_and_z_at_300_k_w_per_m_k": [0.882, 0.745, 0.87], "by_temperature_w_per_m_k": {"100 K": 0.406, "150 K": 0.569, "200 K": 0.686, "250 K": 0.771, "300 K": 0.832, "400 K": 0.91, "500 K": 0.955, "600 K": 0.982}, "notes_on_the_results": {"cautions": ["In this cell, some interpolated modes away from Γ are imaginary, and are left out."]}}, "dielectric_response": {"method": "Perturbation theory in r²SCAN+rVV10 by our DFT code, on a shifted 2×2×2 mesh, with the ions' part from the harmonic modes at Γ. One soft mode can dominate that part in a cell.", "known_error": "These weren't themselves checked against measurements. In 356 oxide cells both constants were a median 2% above those of a method in VASP, whose static constant erred by about 25% against measured oxides. That one was 1.6 to 1.8 times too high for five of nine films with much La or Zr, and only 0.4 to 0.6 of the four highest measured constants, those of Nb₂O₅, SrTa₂O₆, LaLuO₃ and a bismuth borate.", "electronic_dielectric_constant": 4.72, "static_dielectric_constant": 23.1, "mean_born_charges_e": {"Nb": 5.97, "O": -2.49, "Ti": 5.16, "Zr": 5.59}}, "run_times": ["r²SCAN+rVV10 relaxation, perturbation theory with a field and Allen–Feldman sums in our DFT code (99 atoms): 534 s on 16 vCPUs (AMD EPYC)."]}